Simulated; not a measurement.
{"formula": "SrPtGaGe2", "space_group": "I-4m2", "property": "Bader charges", "method": {"name": "r²SCAN, with Bader's analysis of the density", "program": "our DFT code", "known_error": "In our tests on over 100 crystals, our DFT code's and VASP's mean charges of an element differed by 0.01 e in the median, and by about 0.3 e at most, in perchlorates, where our DFT code's match a calculation with all the electrons."}, "notes": ["A Bader charge is not an oxidation state: in a salt it's usually smaller, and in an alloy it also counts how the atoms share the space.", "Our own script averages the atoms' charges, and gives any maximum of the density on a bond between two like atoms of a non-metal or metalloid to those atoms.", "Electrons between the atoms, as in an electride, count as an atom's unless the density has a maximum there.", "The values leave out spin–orbit coupling."], "values": {"mean_charges_e": {"Sr": 1.39, "Pt": -1.06, "Ga": 0.24, "Ge": -0.29}, "mean_basin_volumes_Å3": {"Sr": 18.4, "Pt": 24.8, "Ga": 16.9, "Ge": 20.4}}, "structure": {"cell": {"a": 4.354, "c": 10.642}, "sites": [["Sr", "2a", 0, 0, 0], ["Pt", "2c", 0, 0.5, 0.25], ["Ga", "2d", 0, 0.5, 0.75], ["Ge", "4e", 0, 0, 0.3783]], "relaxed_in": "r²SCAN", "starting_structure": "a calculated one from the Alexandria database"}, "ground_state": {"method": "r²SCAN", "program": "our DFT code", "energy_above_hull_meV_per_atom": 99, "magnetic_order": "none"}, "run_times": {"this_property": ["Our DFT code, r²SCAN single point with Bader charges (5 atoms, 864 k-points): 18 s on 4 vCPUs (AMD EPYC)."]}}